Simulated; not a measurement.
{"title": "A matched pair for the selective deposition of Ru: Ru(tmm)(CO)₃, with Hacac as the inhibitor, on Mo(110) and on SiO₂", "precursor": "Ru(tmm)(CO)₃ [tricarbonyl(trimethylenemethane)ruthenium]", "inhibitor": "Hacac [acetylacetone (enol)]", "co-reactant": "H₂ [hydrogen]", "series": ["Selective deposition: Ru(tmm)(CO)₃ [tricarbonyl(trimethylenemethane)ruthenium], after Hacac [acetylacetone (enol)], on two surfaces. The first is each member in turn, and the second is amorphous SiO₂ with 4.1 OH per nm²", "Selective deposition: each precursor, after Hacac [acetylacetone (enol)], on two surfaces. The first is bare Mo(110), and the second is amorphous SiO₂ with 4.1 OH per nm²", "Selective deposition: Ru(tmm)(CO)₃ [tricarbonyl(trimethylenemethane)ruthenium], after each inhibitor, on two surfaces. The first is bare Mo(110), and the second is amorphous SiO₂ with 4.1 OH per nm²"], "method": "Plane-wave PAW DFT, on periodic slabs. Learned potentials quenched any glass and proposed the poses and paths, and r²SCAN+rVV10 refined the lowest, so it gives the structures, bond lengths and charges. The other functionals' energies are single points on those structures, with hybrids only where the slab has a gap. A lower pose or path may exist, and only a few sorts of first reaction were searched. On a layer those were up to three sorts at what is left of the surface, and one attack on the inhibitor.", "known_errors": "Such calculations failed our test of whether they predict a measured selectivity. A kinetic rule, which we fixed beforehand, turned their energies into a call of growth on one surface, on the other, or with no selectivity. It was right for 22 of 50 published cases (44%), where always saying “no selectivity” is right for 25. Of the 25 selective cases it got 6 and had 3 backwards, and it called 9 of the other 25 selective. Where all the functionals agreed it was right for 19 of 38. On 24 further cases it got 11, as does that same guess. This tests the slabs, the energies and that rule together, and says nothing of any one energy's accuracy. The simpler comparisons of rates that are given here weren't tested themselves, and neither they nor the methods' agreement should be read as a forecast of whether or where a film grows. Each surface is one small, ideal patch, which is taken to stay as it is. A rate is that of the most reactive site that was found, however scarce, so a face with few such sites can seem as reactive as one with many. Steps, grain boundaries, dirt, later reactions, the precursor's decomposition in the gas and the growth of nuclei are left out, so a ratio of first steps' rates isn't a film's selectivity. This method's transition states missed our check against measurements: r²SCAN+rVV10 put 18 of 19, mostly of small molecules on silicon and metals, lower against the gas than experiments do, and was off by 0.38 eV on average (76% of their mean size, or 3.7 decades in a rate at 250 °C), and rev-vdW-DF2 by 0.30 eV (59%). A second check judged r²SCAN+rVV10's mean errors by pass marks that we fixed beforehand. Its measurements are mostly of small molecules, and its desorptions mostly of weakly bound ones, near 200 K. The 55 free-energy barriers to desorption from metals were 22% off, mostly too high, which passes, but is no better than guessing one value for all (rev-vdW-DF2 was 30% off, mostly too low, and misses). Without Au and Ag r²SCAN+rVV10's error is 32%, which would miss. The 31 on bare oxides and graphite were 18% off, which passes (rev-vdW-DF2 was 29% off, and misses). The 20 prefactors of desorption were 1.5 decades off, mostly too high, which only just passes, but is no better than guessing one value for all. The 16 free-energy barriers to a first reaction on metals were 26% off, mostly too low, which misses (rev-vdW-DF2 was 26% off, mostly too low, and misses). The 14 free-energy barriers to a layer's decomposition on metals were 51% off, mostly too high, which misses, and is no better than guessing one value for all (rev-vdW-DF2 was 50% off, and misses). The worst was four times too high, in a perfect layer that left its fragments no free site, and 3 more layers gave no value. The 10 chances that a precursor reacts at a collision were 4.2 decades off, too high in 8, which misses, and is no better than guessing one value for all (rev-vdW-DF2 was 4.0 decades off, too high in 8, and misses). About half of those references are our estimates from the dose that saturates a face, whereas the calculation is for its best site. The 12 chances that H₂ or CH₄ reacts at a collision with a metal were 1.6 decades off, too high in 12, which passes (rev-vdW-DF2 was 1.0 decades off, too high in 10, and passes). The 43 full layers' densities were 27% off, which misses. On metals the outcome was right for 42 of 43 molecules that react on heating, and 18 of 27 that leave whole, which misses. Another 5 of its slowest cases hadn't ended. No rate was checked for a precursor of Mo, Ru or Hf, on a native oxide, or for any precursor on a layer. The SiO₂ slab isn't in its lowest form. The values here count from the slab as it was prepared, unless they say otherwise.", "definitions": "Energies are electronic ones, in eV, with no zero-point term. A binding energy, a top and a reaction energy count from the surface and the molecule apart, and are negative where they lie lower. A reaction's top is its highest saddle, or what stands in for one, and its products may lie higher still. Its barrier is that top above the whole molecule's bound state, as it's given. No barrier was searched between that state and the gas or a path's start, so the desorption barrier is taken as the binding's size. A reaction's values are those of the site where its path was followed, and its product may lie lower at another. A table of the fastest reaction's rates takes each method's own fastest at each temperature. But on a layer each reaction's way in from the gas was followed too, and gives the top where it's the harder step. A layer's loss counts from the intact layer, with any co-reactant apart. It's that of one of the better-held molecules, so a weaker one may go sooner, and the last ones later. A method that has no value for it is given r²SCAN+rVV10's in the fates. Those and the uptakes are a freshly dosed layer's, before any co-reactant. A star marks what is bound to the surface, and ·H a molecule or ligand that has taken up a hydrogen.", "rates": {"about": "Rates are by transition-state theory, from each named method's energies on r²SCAN+rVV10's structures, with a value for each temperature. The spread is the range of the methods' logarithms. rev-vdW-DF2 and optB88-vdW are close kin, so their agreement shows little. Gases are ideal, with their translation, rigid rotation, symmetry number and spin. Calculated vibrations are r²SCAN+rVV10's harmonic ones, of the whole molecule and of the surface's light atoms that it engages. A small imaginary one counts as real, and any under 50 cm⁻¹ is raised to that. Estimated vibrations come from a rule of ours, which turns a gas's rigid motions into soft vibrations and is fitted to calculated ones, so their prefactors are only typical ones. On 919 calculated states, most of them outside that fit, it misses the free energy's thermal part by 12% on average (about 13-fold in a rate at 280 °C), and by far more with bulky ligands, so it's shifted to match a like calculated state where there is one. For a bulky precursor that is bonded or reacting on an insulator's layer, that shift instead comes from fits of ours to how tightly its structure is held, made on about 4,000 calculated states. With each face left out in turn, they miss those states' thermal part by 5% on average (about threefold in a rate at 250 °C). They're less sure in the most crowded states, and at a top that is no saddle. On a conductor's layer the same fits are used, and are less sure, since they were made on insulators. They're corrected there by half of their mean miss on the clean face, for that precursor or else for others. Every site is taken to cover 0.2 nm², to match the calculated one, to ignore its neighbours and to trap each molecule that strikes it while it's empty. Desorption follows from that by detailed balance. “At once” marks a constant over kT/h, about 10¹³ s⁻¹, where this theory fails and no spread is given. A reaction's rate is how fast an unreacted site is converted for good, if that were its only reaction. A product can fall back until its by-product leaves, or until a further step uses it up, which is assumed to take a second. Only the time that a site spends unreacted is counted, so a rate can exceed that step's. A layer's group that leaves as a molecule counts as lost only once it's in the gas. An H atom that splits off an arriving molecule on a metal is assumed not to return. The rate includes the wait for a molecule, so it can't exceed the collisions, and methods that all reach that limit may still differ on the barrier. Tunnelling, other conformers and a weakly bound molecule's free gliding are left out, so the spread isn't the whole error. These are single steps on an ideal face, and not rates of growth.", "celsius": [150, 250, 350], "pressures_Pa": {"precursor": 10, "inhibitor": 100, "co-reactant": 100}}, "surfaces": {"Mo(110)": {"is": "bare Mo(110)", "work_function_eV": {"r²SCAN+rVV10": 4.74}}, "SiO₂": {"is": "amorphous SiO₂ with 4.1 OH per nm²", "note": "This is one patch of 1.5 nm² of one glass, whose sites differ from each other and from other patches'. It has strained small rings, and hollows about 5 Å deep.", "its_form_here": "These are the values of another form of the surface, 0.02 eV below the prepared one in r²SCAN+rVV10, to which it relaxed once a molecule was taken off.", "slab's_band_edges_from_the_vacuum_eV": {"r²SCAN+rVV10": {"highest_filled": -7.92, "lowest_empty": -1.73}, "HSE06-D3(BJ)": {"highest_filled": -8.86, "lowest_empty": -1.55}}}}, "precursor_on_the_clean_surfaces": {"Mo(110)": {"cell": "1.12 nm², 64 atoms before the gas, 3×3 k-points and 540 eV", "doubts": ["Some of these results are doubtful; see the notes after them."], "whole_molecule": {"held_by": "4 bonds between its Ru and the face's Mo, 12 bonds between its C and the face's Mo and 3 bonds between its O and the face's Mo", "shortest_distances_Å": {"its Ru to the face's Mo": 2.58, "its C to the face's Mo": 2.08, "its O to the face's Mo": 2.05}, "its_most_stretched_bond": "Ru–C, by 74%", "bader_charge_of_the_bound_molecule_e": -3.07, "binding_energy_eV": {"r²SCAN+rVV10": -5.73, "rev-vdW-DF2": -5.14, "optB88-vdW": -4.86, "spread": "0.87 eV (15%)"}, "vibrations": "calculated", "desorption": {"log10_prefactor_per_second_at_250_C": 20.3, "log10_rate_constant_per_second": {"r²SCAN+rVV10": [-49.7, -36.3, -27.3], "rev-vdW-DF2": [-42.7, -30.7, -22.5], "optB88-vdW": [-39.4, -27.9, -20.2], "spread": [10.3, 8.4, 7.1]}}}, "fastest_reaction_by_r²SCAN+rVV10_at_250_C": {"equation": "Ru(tmm)(CO)₃ → C₇H₅O₃Ru* + H*, by C–H scission", "sort": "scission of one of its C–H bonds", "lengths_at_its_top_Å": {"C–H, parting": 1.61}, "bader_charge_of_the_gas's_atoms_at_its_end_e": -3.65, "barrier_eV": {"r²SCAN+rVV10": 0.55, "rev-vdW-DF2": 0.54, "optB88-vdW": 0.58, "spread": "0.04 eV (7%)"}, "top_eV": {"r²SCAN+rVV10": -5.18, "rev-vdW-DF2": -4.61, "optB88-vdW": -4.29, "spread": "0.89 eV (17%)"}, "reaction_energy_eV": {"r²SCAN+rVV10": -6.09, "rev-vdW-DF2": -5.43, "optB88-vdW": -5.11, "spread": "0.98 eV (16%)"}, "vibrations": "calculated and estimated", "log10_prefactor_per_second_at_250_C": 13.3}, "log10_rate_of_the_fastest_reaction_per_site_per_second": {"r²SCAN+rVV10": [4.2, 4.2, 4.1], "rev-vdW-DF2": [4.2, 4.2, 4.1], "optB88-vdW": [4.2, 4.2, 4.1], "spread": [0.0, 0.0, 0.0]}, "other_reactions": [{"equation": "Ru(tmm)(CO)₃ → Ru(tmm)(CO)₂* + CO*", "doubts": ["Some of these results are doubtful; see the notes after them."], "r²SCAN+rVV10": {"reaction_energy_eV": -5.9}, "notes_on_the_results": {"doubts": ["At 250 °C its product mostly falls back.", "Another proposed path, which might be lower, came to nothing in DFT.", "Its reaction energy is that of a lower form of the product, to which no way was calculated."]}}], "notes_on_the_results": {"doubts": ["The bound molecule has a bond far longer than in the gas (Ru–C, by 74%), so it's only loosely called whole. Its binding, and the barriers that count from it, are those of a molecule that has already opened or partly come apart."]}}, "SiO₂": {"cell": "1.45 nm², 101 atoms before the gas, 1×1 k-points and 540 eV", "whole_molecule": {"held_by": "1 hydrogen bond between its O and the face's H", "shortest_distances_Å": {"its O to the face's H": 2.04}, "bader_charge_of_the_bound_molecule_e": 0.04, "binding_energy_eV": {"r²SCAN+rVV10": -0.86, "rev-vdW-DF2": -0.73, "optB88-vdW": -1.06, "HSE06-D3(BJ)": -0.93, "ωB97M-V": -0.89, "spread": "0.33 eV (38%)"}, "vibrations": "calculated", "desorption": {"log10_prefactor_per_second_at_250_C": 17.6, "log10_rate_constant_per_second": {"r²SCAN+rVV10": [8.8, 10.5, 11.6], "rev-vdW-DF2": [10.3, 11.7, 12.7], "optB88-vdW": [6.3, 8.5, 9.9], "HSE06-D3(BJ)": [7.9, 9.8, 11.0], "ωB97M-V": [8.4, 10.2, 11.4], "spread": [4.0, 3.2, 2.8]}}}, "fastest_reaction_by_r²SCAN+rVV10_at_250_C": {"equation": "O–H* + Ru(tmm)(CO)₃ → O–Ru(CO)₃(tmm·H)*", "doubts": ["Some of these results are doubtful; see the notes after them."], "sort": "addition of the face's O–H to its tmm ligand and its Ru", "lengths_at_its_top_Å": {"O–H, parting": 1.51, "H–C, forming": 1.3, "Ru–O, forming": 3.41}, "bader_charge_of_the_gas's_atoms_at_its_end_e": 0.73, "barrier_eV": {"r²SCAN+rVV10": 1.03, "rev-vdW-DF2": 0.96, "optB88-vdW": 0.96, "HSE06-D3(BJ)": 1.05, "ωB97M-V": 1.02, "spread": "0.09 eV (9%)"}, "top_eV": {"r²SCAN+rVV10": 0.17, "rev-vdW-DF2": 0.24, "optB88-vdW": -0.1, "HSE06-D3(BJ)": 0.12, "ωB97M-V": 0.13, "spread": "0.34 eV (200%)"}, "reaction_energy_eV": {"r²SCAN+rVV10": -1.23, "rev-vdW-DF2": -1.05, "optB88-vdW": -1.39, "HSE06-D3(BJ)": -1.19, "ωB97M-V": -1.33, "spread": "0.34 eV (28%)"}, "vibrations": "calculated", "log10_prefactor_per_second_at_250_C": 12.0, "notes_on_the_results": {"doubts": ["By r²SCAN+rVV10 at 250 °C its product mostly falls back, so its rate rests on the assumed further step, and would be higher if that is quicker.", "Its reaction energy is that of a lower form of the product, to which no way was calculated."]}}, "log10_rate_of_the_fastest_reaction_per_site_per_second": {"r²SCAN+rVV10": [-3.4, -3.8, -5.5], "rev-vdW-DF2": [-4.3, -5.5, -6.9], "optB88-vdW": [-0.3, -2.2, -4.2], "HSE06-D3(BJ)": [-2.8, -4.1, -5.8], "ωB97M-V": [-3.0, -3.0, -4.6], "spread": [4.0, 3.3, 2.7]}, "other_reactions": [{"equation": "Ru(tmm)(CO)₃ → Ru(tmm)(CO)₂* + CO", "doubts": ["Some of these results are doubtful; see the notes after them."], "r²SCAN+rVV10": {"reaction_energy_with_the_by_product_in_the_gas_eV": 0.93}, "notes_on_the_results": {"doubts": ["Its saddle is very loose, or another motion's."]}}]}}, "inhibitor_on_the_clean_surfaces": {"Mo(110)": {"cell": "1.12 nm², 64 atoms before the gas, 3×3 k-points and 540 eV", "whole_molecule": {"held_by": "2 bonds between its O and the face's Mo and 6 bonds between its C and the face's Mo", "shortest_distances_Å": {"its O to the face's Mo": 2.04, "its C to the face's Mo": 2.22}, "its_most_stretched_bond": "C–O, by 10%", "bader_charge_of_the_bound_molecule_e": -1.25, "binding_energy_eV": {"r²SCAN+rVV10": -2.92, "rev-vdW-DF2": -2.55, "optB88-vdW": -2.43, "spread": "0.49 eV (17%)"}, "vibrations": "calculated", "desorption": {"log10_prefactor_per_second_at_250_C": 20.3, "log10_rate_constant_per_second": {"r²SCAN+rVV10": [-14.8, -8.1, -3.6], "rev-vdW-DF2": [-10.4, -4.5, -0.5], "optB88-vdW": [-9.0, -3.3, 0.4], "spread": [5.8, 4.8, 4.0]}}}, "fastest_reaction_by_r²SCAN+rVV10_at_250_C": {"equation": "Hacac → C₅H₇O₂* + H*, by C–H scission", "doubts": ["Some of these results are doubtful; see the notes after them."], "sort": "scission of one of its C–H bonds", "lengths_at_its_top_Å": {"C–H, parting": 1.49}, "bader_charge_of_the_gas's_atoms_at_its_end_e": -1.76, "barrier_eV": {"r²SCAN+rVV10": 0.21, "rev-vdW-DF2": 0.19, "optB88-vdW": 0.23, "spread": "0.04 eV (19%)"}, "top_eV": {"r²SCAN+rVV10": -2.71, "rev-vdW-DF2": -2.35, "optB88-vdW": -2.2, "spread": "0.51 eV (19%)"}, "vibrations": "calculated", "log10_prefactor_per_second_at_250_C": 13.2, "notes_on_the_results": {"doubts": ["Its reaction energy is that of a lower form of the product, to which no way was calculated."]}}, "log10_rate_of_the_fastest_reaction_per_site_per_second": {"r²SCAN+rVV10": [5.4, 5.4, 5.3], "rev-vdW-DF2": [5.4, 5.4, 5.3], "optB88-vdW": [5.4, 5.4, 5.3], "spread": [0.0, 0.0, 0.0]}, "other_reactions": [{"equation": "Hacac → acac* + H*, by O–H scission"}]}, "SiO₂": {"cell": "1.45 nm², 101 atoms before the gas, 1×1 k-points and 540 eV", "whole_molecule": {"held_by": "1 hydrogen bond between its O and the face's H", "shortest_distances_Å": {"its O to the face's H": 1.67}, "bader_charge_of_the_bound_molecule_e": 0.05, "binding_energy_eV": {"r²SCAN+rVV10": -1.15, "rev-vdW-DF2": -1.07, "optB88-vdW": -1.32, "HSE06-D3(BJ)": -1.18, "ωB97M-V": -1.15, "spread": "0.25 eV (22%)"}, "vibrations": "calculated", "desorption": {"log10_prefactor_per_second_at_250_C": 18.1, "log10_rate_constant_per_second": {"r²SCAN+rVV10": [5.5, 7.9, 9.5], "rev-vdW-DF2": [6.5, 8.7, 10.2], "optB88-vdW": [3.5, 6.3, 8.2], "HSE06-D3(BJ)": [5.1, 7.6, 9.3], "ωB97M-V": [5.5, 7.9, 9.6], "spread": [3.0, 2.4, 2.0]}}}, "fastest_reaction_by_r²SCAN+rVV10_at_250_C": {"equation": "OH* + Hacac → acac* + H₂O", "doubts": ["Some of these results are doubtful; see the notes after them."], "sort": "condensation of its O–H with the face's O–H group", "lengths_at_its_top_Å": {"O–H, parting": 1.37, "Si–O, parting": 1.82, "H–O, forming": 1.07, "Si–O, forming": 1.77}, "barrier_eV": {"r²SCAN+rVV10": 1.35, "rev-vdW-DF2": 1.36, "optB88-vdW": 1.5, "HSE06-D3(BJ)": 1.45, "ωB97M-V": 1.43, "spread": "0.15 eV (11%)"}, "top_eV": {"r²SCAN+rVV10": 0.2, "rev-vdW-DF2": 0.3, "optB88-vdW": 0.18, "HSE06-D3(BJ)": 0.27, "ωB97M-V": 0.28, "spread": "0.12 eV (60%)"}, "desorption_barrier_of_the_by_product_eV": {"r²SCAN+rVV10": 0.53, "rev-vdW-DF2": 0.36, "optB88-vdW": 0.45, "HSE06-D3(BJ)": 0.33, "ωB97M-V": 0.49, "spread": "0.20 eV (38%)"}, "vibrations": "calculated", "log10_prefactor_per_second_at_250_C": 11.8, "notes_on_the_results": {"doubts": ["A stretch of its way has no located saddle, and a higher one may lie there."]}}, "log10_rate_of_the_fastest_reaction_per_site_per_second": {"r²SCAN+rVV10": [-4.3, -3.6, -3.2], "rev-vdW-DF2": [-5.4, -4.6, -4.0], "optB88-vdW": [-4.3, -3.5, -3.0], "HSE06-D3(BJ)": [-4.3, -4.2, -3.7], "ωB97M-V": [-4.2, -4.0, -3.8], "spread": [1.2, 1.1, 1.0]}, "other_reactions": [{"equation": "Hacac → acac* + H*, by O–H scission, opening one of the face's Si–O bonds", "notes_on_the_results": {"doubts": ["At 250 °C its product mostly falls back."]}}]}}, "inhibitor_layers": {"Mo(110)": {"form": "a layer of C₅H₇O₂ from Hacac, held by C–Mo and O–Mo bonds (Hacac → C₅H₇O₂* + ½ H₂)", "height_Å": 4.3, "bonds_to_the_face": {"C–Mo": {"for_each_molecule": 4.0, "mean_Å": 2.37}, "O–Mo": {"for_each_molecule": 4.6, "mean_Å": 2.19}}, "share_of_the_face_hidden_from_above": 0.97, "widest_opening_from_above_Å": 0.9, "widest_opening_with_one_missing_Å": 2.8, "energy_of_adding_the_first_eV": {"r²SCAN+rVV10": -3.29, "rev-vdW-DF2": -3.01, "optB88-vdW": -2.99, "spread": "0.30 eV (9%)"}, "loss_by_H₂": {"equation": "C₅H₇O₂* + H₂ → Hacac + H*", "doubts": ["Some of these results are doubtful; see the notes after them."], "reaction_energy_with_the_by_product_in_the_gas_eV": {"r²SCAN+rVV10": 1.3, "rev-vdW-DF2": 1.06, "optB88-vdW": 1.21, "spread": "0.24 eV (18%)"}, "vibrations": "calculated", "log10_rate_per_molecule_per_second": {"r²SCAN+rVV10": [-5.8, -3.1, -1.9], "rev-vdW-DF2": [-5.5, -3.8, -2.6], "optB88-vdW": [-6.2, -4.4, -3.1], "spread": [0.7, 1.3, 1.2]}, "notes_on_the_results": {"doubts": ["The layer is crowded, in that its weakest molecule gains 2.1 eV less than a lone one in r²SCAN+rVV10. Any one molecule's loss can relieve that, so a fast loss may only thin the layer."]}}}, "SiO₂": {"doubts": ["Some of these results are doubtful; see the notes after them."], "molecules_in_the_cell": 1, "molecules_per_nm2": 0.7, "height_Å": 4.3, "bonds_to_the_face": {"O–Si": {"for_each_molecule": 2.0, "mean_Å": 1.82}}, "hydrogen_bonds": {"the face's O–H to its O": {"for_each_molecule": 1.0, "mean_Å": 1.97}}, "share_of_the_face_hidden_from_above": 0.24, "widest_opening_from_above_Å": 8.0, "face's_protons_left_in_the_cell": {"O–H": 7}, "energy_of_adding_the_first_eV": {"r²SCAN+rVV10": -1.19, "rev-vdW-DF2": -1.0, "optB88-vdW": -1.19, "HSE06-D3(BJ)": -1.16, "ωB97M-V": -1.25, "spread": "0.25 eV (21%)"}, "notes_on_the_results": {"doubts": ["By r²SCAN+rVV10 this form wouldn't be taken up in 100 s at 100 Pa and then stay for a second, between 100 and 300 °C, so the layer may not form.", "The layer that we call full hides 24% of the face, not counting the face's own groups, and has an opening 8.0 Å wide. One more molecule can be added, and only our criterion on its energy stops the layer there."]}}}, "precursor_on_a_full_layer": {"Mo(110)": {"cell": "1.54 nm², with 158 atoms in the slab and its layer, 2×2 k-points and a cutoff of 540 eV", "whole_molecule": {"held_by": "no bond or hydrogen bond, going by distances", "shortest_distances_Å": {"its H to an inhibitor's H": 2.11}, "height_of_its_Ru_above_the_undisturbed_layer's_highest_heavy_atom_Å": 3.0, "bader_charge_of_the_bound_molecule_e": -0.01, "binding_energy_eV": {"r²SCAN+rVV10": -0.54, "rev-vdW-DF2": -0.45, "optB88-vdW": -0.66, "spread": "0.21 eV (39%)"}, "vibrations": "estimated", "desorption": {"log10_rate_constant_per_second": {"r²SCAN+rVV10": [12.4, "at once", "at once"], "rev-vdW-DF2": ["at once", "at once", "at once"], "optB88-vdW": [11.1, 12.3, "at once"]}}}, "fastest_reaction_by_r²SCAN+rVV10_at_250_C": {"equation": "[C₅H₇O₂]* + Ru(tmm)(CO)₃ → [C₅H₇O₂]Ru(tmm)(CO)₂* + CO, where the inhibitor's group is in square brackets", "doubts": ["Its way in between the inhibitors wasn't followed all the way from the gas, and may have a higher point.", "Its by-product was started where a simple model of dispersion holds it well, so it may bind more strongly elsewhere on the surface.", "Some of these results are doubtful; see the notes after them."], "sort": "an attack at a lone pair of the inhibitor's O", "lengths_at_its_top_Å": {"Ru–C, parting": 2.68, "Ru–O, forming": 2.78}, "barrier_eV": {"r²SCAN+rVV10": 3.03, "rev-vdW-DF2": 3.02, "optB88-vdW": 2.92, "spread": "0.11 eV (4%)"}, "top_eV": {"r²SCAN+rVV10": 2.49, "rev-vdW-DF2": 2.58, "optB88-vdW": 2.26, "spread": "0.32 eV (13%)"}, "reaction_energy_with_the_by_product_in_the_gas_eV": {"r²SCAN+rVV10": 2.24, "rev-vdW-DF2": 2.33, "optB88-vdW": 2.09, "spread": "0.24 eV (11%)"}, "desorption_barrier_of_the_by_product_eV": {"r²SCAN+rVV10": 0.15, "rev-vdW-DF2": 0.14, "optB88-vdW": 0.21, "spread": "0.07 eV (47%)"}, "vibrations": "estimated", "log10_prefactor_per_second_at_250_C": 12.7, "notes_on_the_results": {"doubts": ["Its saddle wasn't followed down to the reactants and the products."]}}, "log10_rate_of_the_fastest_reaction_per_site_per_second": {"r²SCAN+rVV10": [-29.9, -24.4, -20.6], "rev-vdW-DF2": [-30.9, -25.2, -21.3], "optB88-vdW": [-27.2, -22.2, -18.8], "spread": [3.7, 3.0, 2.5]}, "other_reactions": [{"equation": "Ru(tmm)(CO)₃ → Ru(tmm)(CO)₂* + CO*", "doubts": ["Its way in between the inhibitors wasn't followed all the way from the gas, and may have a higher point.", "Some of these results are doubtful; see the notes after them."], "r²SCAN+rVV10": {"reaction_energy_eV": 0.27}, "notes_on_the_results": {"doubts": ["Its saddle wasn't followed down to the reactants and the products."]}}, {"equation": "Ru(tmm)(CO)₃ → C₇H₅O₃Ru* + H*, by C–H scission", "r²SCAN+rVV10": {"reaction_energy_eV": 1.75}}]}, "SiO₂": "It wasn't calculated, since this layer isn't shown to stay at any of these temperatures, by any of the methods."}, "precursor_on_a_layer_with_one_molecule_missing": {"Mo(110)": {"cell": "1.54 nm², with 144 atoms in the slab and its layer, 2×2 k-points and a cutoff of 540 eV", "doubts": ["Some of these results are doubtful; see the notes after them."], "whole_molecule": {"held_by": "bonding of its O to the face's Mo", "shortest_distances_Å": {"its O to the face's Mo": 2.38}, "height_of_its_Ru_above_the_undisturbed_layer's_highest_heavy_atom_Å": 1.8, "bader_charge_of_the_bound_molecule_e": -0.12, "binding_energy_eV": {"r²SCAN+rVV10": -0.59, "rev-vdW-DF2": -0.4, "optB88-vdW": -0.65, "spread": "0.25 eV (42%)"}, "vibrations": "estimated", "desorption": {"log10_prefactor_per_second_at_250_C": 17.7, "log10_rate_constant_per_second": {"r²SCAN+rVV10": [10.5, 11.9, 12.8], "rev-vdW-DF2": [12.8, "at once", "at once"], "optB88-vdW": [9.8, 11.3, 12.3], "spread": [3.0, null, null]}}}, "fastest_reaction_by_r²SCAN+rVV10_at_250_C": {"equation": "Ru(tmm)(CO)₃ → C₇H₅O₃Ru* + H*, by C–H scission", "doubts": ["Some of these results are doubtful; see the notes after them."], "sort": "scission of one of its C–H bonds", "lengths_at_its_top_Å": {"C–H, parting": 1.44}, "barrier_eV": {"r²SCAN+rVV10": 0.81, "rev-vdW-DF2": 0.81, "optB88-vdW": 0.99, "spread": "0.18 eV (22%)"}, "reaction_energy_eV": {"r²SCAN+rVV10": -0.99, "rev-vdW-DF2": -0.69, "optB88-vdW": -0.81, "spread": "0.30 eV (30%)"}, "vibrations": "estimated", "log10_prefactor_per_second_at_250_C": 11.9, "notes_on_the_results": {"doubts": ["By r²SCAN+rVV10 at 250 °C its H could return within a second, so its rate holds only if that H is carried off."]}}, "log10_rate_of_the_fastest_reaction_per_site_per_second": {"rev-vdW-DF2": [-4.9, -4.3, -3.9], "optB88-vdW": [-3.9, -3.5, -3.3]}, "notes_on_the_results": {"doubts": ["The whole precursor also has a lower state between the inhibitors. In r²SCAN+rVV10 it lies at -1.13 eV from the gas, and a held structure on that way in at -0.00. The rates don't wait in it, and so may be too high where it's cool."]}}, "SiO₂": "It wasn't calculated, since this layer isn't shown to stay at any of these temperatures, by any of the methods."}, "comparison": {"about": "These are calculated steps on ideal slabs, and no forecast of whether or where a film grows, even where the methods agree. A rule that we built on such steps called 22 of 50 published cases of selective deposition rightly (44%), where always saying “no selectivity” gets 25. What follows comes from the same states as the rates above. The precursor's uptake is how often an empty site gains it for at least a second. Where the bound molecule stays that long, every collision is assumed to count, less any that a calculated saddle before that state turns back. Otherwise it's the collisions times the chance of its likeliest reaction that leaves its central atom there. It has a range where a product can fall back or carry that atom off, or where the whole molecule, if it ignored its neighbours, would fill most sites but leaves within a second, as the further step that uses that state up takes a second or no time. Where r²SCAN+rVV10 has a by-product leave within that second, its calculated exit is the further step, and gives no range. By our own criterion the inhibitor stays where a lone molecule takes the layer's form within 100 s at 100 Pa, and then can't return to the gas within a second. A form that loses an H to a metal, or an acidic one to a bare metallic nitride's N or a metal's adsorbed O (whose hop to the metal is assumed), stays instead unless it's over 0.2 eV uphill in free energy, with that H adsorbed or gone as H₂ at 0.1 Pa, and always where we lack the H's energy. The layer is then taken to be complete, unless heat removes one of its molecules, or takes one over the top of a scission on a metal (other than a β hydrogen's), within a second, which may only thin it, and the precursor then has no rate. Nor has it where a form that wouldn't last crosses such a top, or loses one of two fragments other than H, sooner than it returns to the gas. Otherwise, where no form stays the surface is taken to be clean, though a few molecules may still break there, and where only another form does, whose layer wasn't calculated, the precursor has no rate. A layer is full by our own cut-off on what a further molecule gains, and a missing molecule's site is as it was before the inhibitor came. Further bonds, cross-links and reactions of a molecule's leftover ligands are left out, and only a few sorts of loss were searched. A form that has given off a by-product is assumed not to return, though on a hydroxylated oxide it might, by taking a neighbouring OH's proton.", "the_inhibitor's_fate": {"Mo(110)": {"note": "These leave out its decomposition, which has no calculated rate.", "r²SCAN+rVV10": ["stays unless it decomposes", "stays unless it decomposes", "stays unless it decomposes"], "rev-vdW-DF2": ["stays unless it decomposes", "stays unless it decomposes", "stays unless it decomposes"], "optB88-vdW": ["stays unless it decomposes", "stays unless it decomposes", "stays unless it decomposes"]}, "SiO₂": {"r²SCAN+rVV10": ["reacts too slowly to stay", "doesn't stay", "doesn't stay"], "rev-vdW-DF2": ["reacts too slowly to stay", "doesn't stay", "doesn't stay"], "optB88-vdW": ["reacts too slowly to stay", "doesn't stay", "doesn't stay"], "HSE06-D3(BJ)": ["reacts too slowly to stay", "doesn't stay", "doesn't stay"], "ωB97M-V": ["reacts too slowly to stay", "reacts too slowly to stay", "doesn't stay"]}}, "log10_of_the_precursor's_uptake_on_Mo(110)_over_that_on_SiO₂": {"without the inhibitor": {"r²SCAN+rVV10": [7.6, 8.0, "7.0 to 9.6"], "rev-vdW-DF2": [8.5, "7.9 to 9.6", "7.5 to 11.0"], "optB88-vdW": [4.5, "4.7 to 6.4", "4.8 to 8.3"], "spread": [4.0, 3.3, 2.7]}}, "at_250_C": {"the inhibitor": "By r²SCAN+rVV10, on Mo(110) the inhibitor stays unless it decomposes, and on SiO₂ it doesn't stay. On Mo(110) the layer's form comes from scission of its O–H bond, but a lone molecule mostly reacts by scission of one of its C–H bonds, from which no way to that form was calculated. On Mo(110) no rate is given for the layer's loss by heat. On SiO₂ the inhibitor would react in about 10^3.6 s, so a longer dose or a slightly lower barrier would leave some of it.", "without the inhibitor": "By r²SCAN+rVV10, on Mo(110) the precursor binds by 5.7 eV and stays, and is assumed to be taken up at every collision, which is an upper limit, as any barrier on its way in is left out. On Mo(110) its bound state already has a bond far longer than in the gas, and so is partly reacted. On SiO₂ the precursor is taken up by reacting (O–H* + Ru(tmm)(CO)₃ → O–Ru(CO)₃(tmm·H)*), at about 10^-4 s⁻¹. Its calculated uptake is at least tenfold faster on Mo(110) by all 3 methods."}}, "run_times": {"about": "Measured hours of all the calculations that this pair draws on, most of which other records share. A card is a GPU.", "programs": ["dft", "dft", "PET-MAD-S 1.6.0", "simple-dftd3 1.7"], "r²SCAN+rVV10": {"core_hours": 1569.95}, "rev-vdW-DF2": {"core_hours": 210.72}, "optB88-vdW": {"core_hours": 204.78}, "HSE06-D3(BJ)": {"core_hours": 1.41, "card_hours": 0.1}, "ωB97M-V": {"core_hours": 5.08, "card_hours": 0.23}, "searches, and other runs": {"core_hours": 523.78, "card_hours": 0.34}}}